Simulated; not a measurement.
{"formula": "Ca2AgNiN2", "space_group": "Pmmm", "property": "optical response and colour of a metal", "method": {"name": "r²SCAN", "program": "dft", "known_error": "In our tests on 21 metals, its reflectance near 633 nm missed the measured one by 4 percentage points in the median, but by 19 to 28 in copper, TiN and AuAl₂, and in an earlier test by 38 in VN."}, "notes": ["The spectrum is that of independent particles, without local fields or spin–orbit coupling. The free electrons' damping isn't calculated, but taken as 0.1 eV. The transitions between bands are smeared by 0.1 eV, and their lifetimes, which would smooth peaks and dips, are left out.", "A reflectance is a flat surface's at normal incidence, and the colour is that of its mirror reflection in daylight. They and ε are means over polarisations. The film is free-standing and has that mean ε, and the sunlight is AM1.5G. The sphere is far smaller than the wavelength, and a value for a range is a mean over photon energy. The dip is the lowest clear local minimum from 390 to 750 nm, and its place is only rough.", "The lowest plasmon is taken as the first energy at which ε₁ rises through zero with an ε₂ under 2, or under 5 if that zero is sharp. The strongest peak of energy loss can lie far higher. Over 8 eV ε₁ often grazes zero, so the plasmon can be many eV wide, and another zero could have counted. Its energy hasn't been tested against measurement."], "caution": "Some of these results are doubtful; see the notes after them.", "values": {"unscreened_plasma_energy_of_free_electrons_eV": 3.25, "least_unscreened_plasma_energy_over_polarisations_eV": 0.75, "polarisation_of_plasmon_and_onset": "along a", "lowest_plasmon_eV": 10.98, "interband_onset_eV": 1.1, "reflectance_percent": {"450 nm": 28, "550 nm": 26, "633 nm": 29, "650 nm": 30}, "permittivity_at_633_nm": {"ε1": 6.0, "ε2": 4.5}, "dip_in_reflectance": {"wavelength_nm": 520, "reflectance_percent": 26}, "interband_ε2": {"0.5 eV": 0.11, "0.75 eV": 0.28, "1 eV": 1.9, "1.25 eV": 2.4, "1.5 eV": 2.7, "2 eV": 4.4, "3 eV": 6.2, "5 eV": 4.7}, "colour_CIELAB": {"L*": 59, "a*": 3, "b*": -2, "C*": 4}, "sunlight_absorbed_by_an_opaque_piece_percent": 63, "daylight_through_a_10_nm_film_percent": 60, "width_of_hyperbolic_range_eV": 1.37, "absorption_of_a_small_sphere_in_water_um2_per_um3": {"400 to 700 nm": 15, "700 to 1350 nm": 9.2}, "mean_interband_ε2_from_800_to_2500_nm": 1.5}, "structure": {"cell": {"a": 3.488, "b": 4.107, "c": 6.686}, "sites": [["Ag", "1a", 0, 0, 0], ["Ca", "2t", 0.5, 0.5, 0.2519], ["Ni", "1c", 0, 0, 0.5], ["N", "1d", 0.5, 0, 0.5], ["N", "1e", 0, 0.5, 0]], "relaxed_in": "r²SCAN", "starting_structure": "a calculated one from the Open Quantum Materials Database"}, "ground_state": {"method": "r²SCAN", "program": "dft", "energy_above_hull_meV_per_atom": 127, "magnetic_order": "none"}, "notes_on_the_results": {"notes": ["The free electrons' plasma energy is 3.25 eV (5.5 along a, 1.0 along b and 0.8 along c). The plasmon is given for light polarised along a, where the crystal conducts best. That polarisation's ε₁ first rises through zero at 2.03 eV, but with an ε₂ of 3.4 that is too damped to count as a plasmon. With such a loss a zero counts only if its width is under a fifth of its energy, and this one's width is 1.13 eV. The lowest zero that is sharp, or has little loss, is the plasmon at 10.98 eV.", "Up to 8 eV, the mean ε₂ of the transitions between bands has a local peak of 9.3 at 3.9 eV. For light polarised along a, the ε₂ of the transitions between bands first reaches 1 at 1.10 eV. A clear window, in which it stays under 1 just above the plasmon, is looked for only where the plasmon lies under 5 eV.", "At 633 nm, by axis, ε is −0.47 + 3.3i along a, 11 + 6.4i along b and 8.0 + 3.7i along c. Depending on the polarisation, it reflects 29% along a, 33% along b and 26% along c, a contrast of 7 points.", "Between 0.5 and 5 eV, a small sphere of it in water absorbs with its most prominent peak at 1.67 eV, where its cross-section for each volume is 21 μm² per μm³ and ε is −3.2 + 3.1i for the polarisation that absorbs most. By 5 eV that cross-section has risen further, to 74. The sphere's plasmon needs ε₁ near −3.5 and a small ε₂.", "From 0.3 eV, the lowest energy that is looked at, to 1.67 eV the crystal is hyperbolic: ε₁ is negative for one polarisation and positive for another, and in both larger in size than ε₂. The loss matters least at 0.86 eV, where ε is −32 + 4.8i along a, 9.8 + 1.4i along b and 11 + 1.2i along c. Its upper end is set by the negative ε₁, and just beyond it ε is −3.0 + 3.1i along a.", "Its free electrons move almost only along one direction. Such a metal often opens a gap by a Peierls distortion, which needs a larger cell or less symmetry than the relaxation allows."]}, "run_times": {"this_property": ["r²SCAN single point with independent-particle optics (6 atoms, 630 k-points, 315-point k-mesh for the optics, 79 bands, k·p interpolation between the k-points): 53 s on 4 vCPUs (AMD EPYC)."]}}